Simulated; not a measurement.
{"formula": "V4SiSe8", "space_group": "F-43m", "property": "magnetic ground state among collinear orders", "method": {"name": "r²SCAN", "program": "dft", "known_error": "On metals of V to Ni other than oxides and halides in our tests, it told rightly whether a magnet has a net moment or is an antiferromagnet in 82 of 96, made strong magnets' net moments 14% too large on average, and gave moments to 13 of 22 that have no magnetic order. Its competing phases and elements may have used one too. Put on one zero, their energies agreed within 0.13 meV per atom in nine of ten, but about one magnetic run in fifty ended in another state."}, "notes": ["The moments are spins alone, and a site's is that within a sphere whose radius is about 0.4 of its atom's shortest bond.", "A label such as Se1 counts that element's sites, in the structure's order.", "r²SCAN can give a metal moments that are too large, or that the real one lacks, and can choose the wrong order."], "caution": "Some of these results are doubtful; see the notes after them.", "structure": {"cell": {"a": 10.255}, "sites": [["V", "16e", 0.3931, 0.3931, 0.3931], ["Si", "4a", 0, 0, 0], ["Se", "16e", 0.1318, 0.1318, 0.1318], ["Se", "16e", 0.6286, 0.6286, 0.6286]], "relaxed_in": "r²SCAN", "starting_structure": "a calculated one, made by putting other elements into a structure from the Materials Project or the Crystallography Open Database and relaxing it with the learned potential PET-OMat"}, "values": {"magnetic_order": "antiferromagnetic", "kind_of_order_is_decided_in_this_method": true, "net_moment_μB_per_formula_unit": 0.0, "site_moments_μB": {"V": [1.59, -1.59], "Se1": [0.03, -0.03], "Se2": [0.07, -0.07]}, "list_of_orders": [{"order": "the ground state's order (spins opposed in 2/3 of the V–V pairs at 3.10 Å, none at 4.15 Å and 2/3 at 6.30 Å)", "energy_meV_per_magnetic_atom": -9.2}, {"order": "spins opposed in 2/3 of the V–V pairs at 3.10 Å, 2/3 at 4.15 Å and 1/3 at 6.30 Å", "energy_meV_per_magnetic_atom": -6.9}, {"order": "parallel spins", "energy_meV_per_magnetic_atom": 0}, {"order": "spins opposed in 2/3 of the V–V pairs at 3.10 Å, 2/3 at 4.15 Å and 2/3 at 6.30 Å", "energy_meV_per_magnetic_atom": 2.7}]}, "ground_state": {"method": "r²SCAN", "program": "dft", "energy_above_hull_meV_per_atom": 40}, "notes_on_the_results": {"notes": ["By their coarse meshes of k-points, the list's energies can be several meV off.", "Spins are opposed in 2/3 of the V–V pairs at 3.10 Å and in none at 4.15 Å. The spins form (100) layers 2.2 to 2.9 Å apart, two up and two down.", "This is the lowest state found from 12 collinear starts. The list's distances and energies, per V, are from rougher runs with fewer k-points, on one structure close to the final one. With the two compared states relaxed and with the full k-points, this state lies 13.8 meV per V below parallel spins. The list leaves out further states, from +25 up.", "In its magnetic order, a distortion strains the crystal by up to 1.0% and shifts atoms by up to 0.04 Å, which is averaged out in the structure that is given. Before that averaging, V has 6 Se at 2.41 to 2.71 Å.", "The ground state's bands, in r²SCAN, touch or overlap only slightly, and that functional can close a real gap."]}}